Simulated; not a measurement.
{"formula": "Si3N4", "space_group": "P31c", "property": "point defect", "of": {"defect": "interstitial Si"}, "method": {"name": "r²SCAN supercell at one k-point, searched from several starting structures in PBEsol, relaxed in VASP, given its energies by single points in our DFT code, corrected for its size, and set against HSE06's band edges, with VASP's changes of energy in a larger supercell of 168 atoms", "program": "VASP 6.6.1 for the supercells' structures, with our DFT code for their energies, our DFT code for the band edges and the permittivity, and pydefect 0.10.1 for the correction", "known_error": "This sort of defect wasn't checked systematically, but donors' levels deeper than 0.1 eV were 0.4 eV from measured ones on average, and anion vacancies' 0.6 eV; formation energies were 0.5 eV off for Schottky and Frenkel pairs, nearly all in halides, and a like calculation of neutral oxygen vacancies was 0.8 eV off; those tests had no larger supercell. All those tests but the oxygen vacancies' had VASP's energies for the supercells, and not our DFT code's. The cells weren't relaxed again in our DFT code, which would usually change the energies only slightly. A capture's relaxation and emission peak are more sensitive to that."}, "notes": ["Charges from +4 to −4 were calculated, in a supercell of 84 atoms whose images lie 9.6 Å apart. There, at one mean-value k-point, away from Γ, VASP relaxed 53 defect structures with PBEsol, and then, with r²SCAN, the best at each charge that the defect held. A relaxation stops, often at its first step in the second functional, once it is predicted to gain under 4 meV more in the first or 8 meV in the second, and that gain is counted. One that runs out of steps may have up to 50 meV left. The size correction (after Kumagai and Oba) uses a static permittivity of 7.6 to 7.8 by axis.", "The remaining notes are on the crystal's structure and ground state.", "The gap in r²SCAN is typically 20 to 30% too narrow, by our tests."], "caution": "Some of these results are doubtful; see the notes after them.", "structure": {"cell": {"a": 7.752, "c": 5.62}, "sites": [["Si", "6c", 0.082, 0.5125, 0], ["Si", "6c", 0.0863, 0.8329, 0.2921], ["N", "2a", 0, 0, 0.2927], ["N", "2b", "1/3", "2/3", 0.9444], ["N", "6c", 0.0034, 0.6852, 0.0386], ["N", "6c", 0.0455, 0.3902, 0.2727]], "relaxed_in": "r²SCAN", "starting_structure": "a calculated one from the Materials Project"}, "values": {"host_band_gap_eV": 6.13, "stable_charges": [3, 2, 1, 0, -1, -2, -4], "transition_levels": [{"charges": "+3/+2", "above_valence_band_eV": 0.47, "below_conduction_band_eV": 5.66}, {"charges": "+2/+1", "above_valence_band_eV": 2.86, "below_conduction_band_eV": 3.28}, {"charges": "+1/0", "above_valence_band_eV": 3.64, "below_conduction_band_eV": 2.5}, {"charges": "0/-1", "above_valence_band_eV": 4.16, "below_conduction_band_eV": 1.97}, {"charges": "-1/-2", "above_valence_band_eV": 4.39, "below_conduction_band_eV": 1.74}, {"charges": "-2/-4", "above_valence_band_eV": 6.09, "below_conduction_band_eV": 0.05}], "formation_energy_with_fermi_level_at_valence_band_top_eV": {"+4": -0.58, "+3": -0.74, "+2": -0.27, "+1": 2.58, "0": 6.22, "-1": 10.38, "-2": 14.78, "-3": 20.97, "-4": 26.95}, "formation_energy_with_fermi_level_in_mid_gap_eV": 5.65, "growth_for_these_energies": {"favours_the_defect": "most", "chemical_potentials_from_elements_at_0_K_eV": {"Si": 0.0}, "in_equilibrium_with": ["elemental Si"]}, "opposite_growth": {"chemical_potentials_from_elements_at_0_K_eV": {"Si": -1.61}, "in_equilibrium_with": ["N₂ gas at 1000 K and 1 bar"], "adds_to_formation_energy_eV": 1.61}, "unpaired_electrons": {"+3": 1, "+2": 0, "+1": 1, "0": 0, "-1": 1, "-2": 0, "-4": 0}, "capture_of_a_carrier": {"charge_before": 2, "captures": "electron", "zero_phonon_line_eV": 3.28, "relaxation_energy_eV": 0.8, "mean_phonon_energy_meV": 70, "huang_rhys_factor": 11.3, "classical_barrier_to_nonradiative_capture_eV": 1.93, "emission_peak_if_radiative_eV": 2.48, "emission_width_at_300_K_eV": 0.6}}, "ground_state": {"method": "r²SCAN", "program": "our DFT code", "energy_above_hull_meV_per_atom": 0, "magnetic_order": "none"}, "notes_on_the_results": {"notes": ["Aligned by the mean electrostatic potential, HSE06's valence-band top lies 0.70 eV below r²SCAN's, and its conduction-band bottom 0.10 eV above r²SCAN's, whose gap is 5.33 eV with the supercell's settings. Unless it is said below, a deep level stays put while those edges move, so its depth changes by that edge's shift.", "The formation energies and levels are from single points in our DFT code with r²SCAN, at the same k-point, on the structures that VASP relaxed: the perfect cell's and the defect's at charges of +4, +3, +2, +1, 0, −1, −2, −3 and −4. The elements' energies are our DFT code's too, as the chemical potentials are. The structures, the spins, the orbitals that decide which states count, the changes in the larger supercell and the relaxation that follows a capture are VASP's. So are r²SCAN's own gap and band edges above, and the energy by which the perfect crystal traps a carrier, which therefore compares only roughly with the energies here.", "With r²SCAN, VASP also relaxed the states that are stable or nearly so in a larger supercell, of 168 atoms whose images lie 13.4 Å apart, and corrected them likewise. That changed their energies by +0.06 eV at +4, +0.07 eV at +3, +0.03 eV at +2, 0.00 eV at +1, 0.00 eV at 0, +0.07 eV at −1, +0.17 eV at −2, +0.20 eV at −3 and +0.30 eV at −4. The results include those changes, while the structures, the relaxation that follows a capture and any other state's energy are the first cell's. Counting from the valence-band top, the first cell alone gave (+3/+2) at 0.51 eV; (+2/+1) at 2.89 eV; (+1/0) at 3.64 eV; (0/−1) at 4.09 eV; (−1/−2) at 4.29 eV; (−2/−4) at 6.02 eV.", "The level (−2/−4) takes more than one electron at once (negative U), and there the charge −3 lies 0.10 eV higher.", "At a charge of +2, it has 1 N at 1.89 Å. At a charge of +1, with one unpaired electron and 54% of the atoms' spin on one Si, it has 2 N at 1.94 to 2.34 Å. At a charge of +3, with one unpaired electron and 51% of the atoms' spin on one Si, it has 3 N at 1.89 to 1.99 Å. At a charge of 0, it has 2 N at 1.98 to 2.34 Å and 1 Si at 2.39 Å. At a charge of −1, with one unpaired electron and 51% of the atoms' spin on one Si, it has 1 N at 1.97 Å.", "At a charge of +2 the defect can capture an electron from the conduction-band bottom, which frees 3.28 eV. The atoms then move, by 1.8 amu^½ Å in mass-weighted distance, and give 0.80 eV to phonons, so the emission peaks at 2.48 eV. Of that relaxation, 0.21 eV is the correction for the cell's size, mostly for the ions' polarisation beyond it. The motion and its forces are only those within the cell. By the forces that set off that motion, the phonons' mean energy is 70 meV, and so the Huang–Rhys factor is 11. That makes the band 0.56 eV wide at half its height in the cold, and 0.60 eV at 300 K. The two states' parabolas cross 1.9 eV up, which is the classical barrier to capture without light. Any error in HSE06's gap passes into these energies. Stiff modes rule the phonons' mean energy, so the Huang–Rhys factor is a lower bound. The electron is taken from its band's edge, though by this method it first traps itself in this crystal, by 0.36 eV, which would lower the zero-phonon line by as much. In our tests in GaN, this method's emission peaks were 0.15 to 0.9 eV too low.", "That near the conduction-band bottom, and at so high a charge, (−2/−4) may not lie in the gap at all, given the error of the correction for the cell's size.", "N₂ is taken as no richer than at 1000 K and 1 bar, and all else is at 0 K. With the Fermi level less than 0.25 eV above the valence-band top its energy is below zero, so it would form until it had pushed the Fermi level back.", "At a charge of +4, where it isn't stable, the last carriers may be the band's own, which only so small a cell holds near the defect. The size correction reaches 4.9 eV in the first supercell, so the energy at a charge of +4, +3 and −4 is less sure. The level (+3/+2) lies inside r²SCAN's own valence band, and would leave the gap if it moved with that edge to HSE06's. The level (−2/−4) lies inside r²SCAN's own conduction band, and would leave the gap if it moved with that edge to HSE06's. By this method, the last electron at a charge of −4 is bound hardly more deeply, if at all, than one that traps itself in the perfect crystal, which gains 0.36 eV with its self-interaction avoided. So it may belong or pass to the host, and that charge may not be stable. The charge −1 is stable by only 0.12 eV, which is within this method's error, so it may not be stable at all. Its structure at a charge of −2 and −4 isn't described here, and may differ by bonds that are broken or made. Each charge's spin was chosen in PBEsol, at a k-point that splits degenerate levels, so a higher one may be the true one. Only its likeliest places were calculated, so a lower one may have been missed. Only the nearest neighbours are listed, so longer bonds may be left out. HSE06 often makes so wide a gap too narrow, by a few tenths of an eV or, in the widest, by over 2 eV, so levels may lie further from one edge or both than is given, and one just inside the true gap may be missed. The edges' error also passes into the formation energies of charged states, and of those with a shallow or localised carrier.", "Another form of this crystal is 3 meV per atom lower, so this one may be unstable to a distortion that this supercell can't hold."]}, "run_times": {"this_property": ["Our DFT code, r²SCAN single point, 11 runs: from 8 s (28 atoms, 36 k-points) to 40 s (85 atoms, 1 k-point, spin-polarised, charged cell) on 4 vCPUs, summing to 4.1 min.", "Our DFT code, HSE06 single point with band energies (28 atoms, 24 k-points, bands at 1 k-point): 51 s on 16 vCPUs (AMD EPYC).", "Our DFT code, r²SCAN single point with band energies (28 atoms, 80 k-points, bands at 4 k-points): 10 s on 4 vCPUs (AMD EPYC).", "Our DFT code, r²SCAN DFPT Γ-point phonons, permittivity and Born charges with their ground state (28 atoms, 36 k-points, 36-point k-mesh for the density and further k-points of its own for the field's response): 52 s on 16 vCPUs (AMD EPYC).", "pydefect, finite-size charge corrections, 62 runs: 2 to 3 s each on 4 vCPUs, summing to 2.2 min.", "Its runs, timed or not, include those on the perfect crystal, and any on an element, but not those behind its hull of competing phases."]}}